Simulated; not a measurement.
{"formula": "AgAlGeS4", "space_group": "I-4", "property": "band gap under pressure", "method": {"name": "r²SCAN, from cells of slightly less and more volume with the shape and atoms relaxed, at 0 K", "program": "dft", "known_error": "In our tests of r²SCAN on nine mostly stiff crystals without moments, the gap's dE/d ln V was on average 1.0 eV from the measured one and its dE/dP 7 meV per GPa, though a soft crystal's error per GPa can be many times that."}, "notes": ["The remaining notes are on the crystal's structure and ground state.", "r²SCAN puts Cu's and Ag's filled d levels too high, so such a compound's gap is typically 0.6 to 1.1 eV too narrow, and can close."], "caution": "Some of these results are doubtful; see the notes after them.", "structure": {"cell": {"a": 5.74, "c": 9.655}, "sites": [["Ag", "2a", 0, 0, 0], ["Al", "2b", 0, 0, 0.5], ["Ge", "2c", 0, 0.5, 0.25], ["S", "8g", 0.2149, 0.2435, 0.3668]], "relaxed_in": "r²SCAN", "starting_structure": "a calculated one from the Alexandria database"}, "values": {"gap_slope_with_pressure_meV_per_GPa": null, "gap_slope_with_log_volume_eV": null, "least_direct_gap_slope_with_log_volume_eV": 0.66, "hydrostatic_bulk_modulus_GPa": 40.0}, "ground_state": {"method": "r²SCAN", "program": "dft", "energy_above_hull_meV_per_atom": 8, "band_gap_eV": 2.59, "magnetic_order": "none"}, "notes_on_the_results": {"notes": ["With 2% less and more volume (steps of 0.02 in ln V), and the shape and atoms relaxed, the pressure changes by +0.83 and −0.77 GPa, which is a bulk modulus of 40.0 GPa. Each 1% of volume changes a by 0.42% and c by 0.15%.", "The r²SCAN gap changes by −31 meV when squeezed and by +3 meV when stretched. Those make no single slope, as the bottom of the conduction bands moves to another k-point when stretched. The squeezed side alone gives a dE/d ln V of 1.56 eV and the stretched side 0.14, and neither counts as a result.", "The least direct gap changes by −14 meV when squeezed and by +13 meV when stretched, so its dE/d ln V is 0.66 eV and its dE/dP is −16.5 meV per GPa.", "A slope of under 1 eV in the volume is within the method's error, so even its sign is unsure."]}, "run_times": {"this_property": ["r²SCAN relaxation in a fixed cell, 5 runs (7 atoms, 245 k-points): from 5 s (1 step) to 9 s (4 steps) on 16 vCPUs (AMD EPYC), summing to 33 s.", "r²SCAN single point with band energies, 3 runs (7 atoms, 4×4×4 k-mesh): from 7 s (bands at 48 k-points) to 7 s (bands at 47 k-points) on 4 vCPUs (AMD EPYC), summing to 21 s.", "Together these used 10 vCPU-minutes."]}}